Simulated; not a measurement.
{"formula": "CePt", "space_group": "Cmcm", "property": "surface energy and work function", "of": {"face": "(0 1 0)", "termination": "Ce, with Pt at 0.50 Å beneath it as cut"}, "method": {"name": "r²SCAN on a slab", "program": "dft", "known_error": "In our r²SCAN tests on four faces of Fe and Ni, work functions were 0.25 to 1.0 eV too low, and Fe's mean surface energy matched measurement; other magnets' are untested."}, "notes": ["The slab was started in the crystal's magnetic order, and no other was tried at the face.", "Its f electrons can settle in other orbitals than the crystal's, which isn't checked directly. In our tests that moved a metal's surface energy by about 0.1 J/m², and made an oxide's far too high.", "The surface stress is rough: in our test on one face of a metal, it went from 0.8 to 1.9 N/m with the mesh and the thickness.", "The moments are sizes, for each element's outermost atoms, however deep those lie. Each is within a sphere whose radius is about 0.4 of its atom's shortest bond, so a change in that bond at the face changes the value by that alone.", "The cut breaks 23.2 Ce–Ce (3.89 Å) and 11.6 Ce–Pt (3.03 Å) bonds per nm², for the two new faces together.", "The slab is bare and stoichiometric. A learned potential (PET-OMat) chose its cut and starting positions, from which r²SCAN relaxed it. A reconstruction may have been missed, and no other thickness was tried.", "The values leave out spin–orbit coupling.", "The remaining notes are on the crystal's structure and ground state.", "r²SCAN leaves the 4f electron of trivalent Ce at the Fermi level, which can make an insulator a metal. A partly filled 4f shell has several states in r²SCAN, and a calculation can end in one that is up to 0.1 eV per atom above the lowest.", "r²SCAN can give a metal moments that are too large, or that the real one lacks, and can choose the wrong order."], "caution": "Some of these results are doubtful; see the notes after them.", "structure": {"cell": {"a": 3.899, "b": 11.183, "c": 4.423}, "sites": [["Ce", "4c", 0, 0.1367, 0.25], ["Pt", "4c", 0, 0.4077, 0.25]], "relaxed_in": "r²SCAN", "starting_structure": "a measured one from the Crystallography Open Database", "slab": {"atoms": 12, "thickness_A": 16.8, "surface_cell": {"a": 3.9, "b": 4.42, "gamma": 90.0}}}, "values": {"surface_energy_J_per_m2": 0.87, "work_function_eV": 2.58, "tensile_surface_stress_averaged_over_directions_N_per_m": 1.3, "outer_atoms_move_out_from_slab_middle_A": {"Ce": -0.04}, "moment_within_spheres_of_topmost_atoms_μB": {"Ce": 1.09}, "their_moment_within_spheres_in_the_crystal_μB": {"Ce": 0.94}}, "ground_state": {"method": "r²SCAN", "program": "dft", "energy_above_hull_meV_per_atom": 0, "magnetic_order": "ferromagnetic", "kind_of_order_is_decided_in_this_method": false}, "notes_on_the_results": {"notes": ["Those differ slightly, which adds to the error of any difference between the runs, and can by itself fail a check.", "The remaining notes are on the crystal's structure and ground state.", "Learned potentials relaxed some other structures of this formula and put them higher, and DFT didn't calculate them, so one may still be lower.", "The magnetic order is undecided, since the lowest states are too close to rank with confidence.", "Spin–orbit coupling takes the ground state's density of states at the Fermi level from 1.84 to 2.60 per eV per atom. So large a change may come from a sharp peak, and is then unreliable."]}, "run_times": {"this_property": ["The learned potential PET-OMat, first guess at the structure, which DFT may not use (4 atoms): 7 s on 4 vCPUs (AMD EPYC).", "The learned potential PET-OMat, screening and relaxations of candidate slabs, 3 runs (at most 96 atoms): from 19 s (1 face) to 92 s (13 faces) on 16 vCPUs (AMD EPYC), summing to 2.2 min.", "r²SCAN relaxation in a fixed cell, 4 runs (12 atoms, spin-polarised, cell with vacuum): from 5.5 min (100 k-points, 5 steps) to 54 min (63 k-points, 8 steps) on 16 vCPUs, summing to 79 min.", "r²SCAN relaxation in a fixed cell (24 atoms, 35 k-points, spin-polarised, cell with vacuum, 6 steps): 3.4 h on 32 vCPUs (Intel Xeon).", "r²SCAN single point, 4 runs (12 atoms, spin-polarised, cell with vacuum): from 6.8 min (182 k-points) to 41 min (196 k-points) on 16 vCPUs (Intel Xeon), summing to 94 min.", "r²SCAN single point (24 atoms, 70 k-points, spin-polarised, cell with vacuum): 4.0 h on 32 vCPUs (Intel Xeon).", "r²SCAN single point, 4 runs (spin-polarised): from 33 s (4 atoms, 2,340 k-points) to 64 s (8 atoms, 1,050 k-points) on 16 vCPUs (Intel Xeon), summing to 2.9 min.", "r²SCAN relaxation in a fixed cell, with its SCF unconverged, 2 runs (spin-polarised, cell with vacuum): 6.2 min (12 atoms, 63 k-points) and 41 min (24 atoms, 35 k-points) on 16 vCPUs (Intel Xeon).", "r²SCAN single point, with its SCF unconverged (24 atoms, 70 k-points, spin-polarised, cell with vacuum): 67 min on 16 vCPUs (Intel Xeon).", "Together these used 314 vCPU-hours.", "These runs were for 5 cuts of its faces together."]}}